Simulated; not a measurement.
{"layers_of": "H", "formula": "H", "series": "Only the coverage changes.", "face": "NiSi₂(111)", "about": "Part of a network of reactions for the thermal atomic layer deposition of NiSi2 on itself. The slab was cut from the crystal at rev-vdW-DF2's lattice (a = 5.437 Å), and is 10.9 Å thick, with its lowest 50% of atoms held and Si outermost. In rev-vdW-DF2 it had the lowest surface energy of 18 endings of 9 low-index faces that aren't polar, each in its smallest cell, at chemical potentials midway between those of the film's equilibria with its two neighbouring solids. In rev-vdW-DF2's tests of this slab with Cl, CO and an adatom, a finer k-mesh than the energies' moved an energy of adsorption by up to 0.02 eV (2.5%), a wider cell (where the site was the same) by 0.009 eV (1.1%), and more held layers by 0.01 eV (1.2%), where the percentages are of those energies' mean size.", "method": "Plane-wave PAW DFT in our DFT code. rev-vdW-DF2 made the structures and vibrations, from starts that learned potentials proposed, and r²SCAN+rVV10, optB88-vdW and RPBE are single points on those structures. optB88-vdW is close kin to rev-vdW-DF2, so their agreement shows little. RPBE has no dispersion, so it binds large fragments too weakly, to the slab and to each other. A star marks what is adsorbed. Energies are electronic, with no zero-point energy unless they say so. PET-MAD ran with D3 dispersion. The slab is Ni36Si72, with its lowest 54 atoms held, in a cell of 1.15 nm² by 25 Å, with a dipole correction. Its k-mesh is 2×2 shifted for structures and 3×3 shifted for energies, which are extrapolated from a Gaussian smearing of 0.2 eV. Each energy had a search for lower electronic states. rev-vdW-DF2's also tested for a magnet, and the other methods have spin only where it found one. Each layer is the lowest that was found with every copy whole and touching the slab, and with no atom of the slab over about 1.8 Å from its site. It has to repeat with the cell, so an order that doesn't fit is missed. Copies may not come within bonding distance, of about 1.25 single bonds, except by metal, Si or B atoms, or as bare P. Nothing here tests a layer against breaking up, or against a compound of the film.", "known_errors": ["Against 9 binding energies of H, O and small molecules on Ru, Rh and Ir, derived from measurements, the mean absolute error was 0.33 eV (29% of the mean size) in rev-vdW-DF2, 0.49 (43%) in r²SCAN+rVV10, 0.33 (29%) in optB88-vdW and 0.29 (25%) in RPBE. In rev-vdW-DF2, all of them were too strong. RPBE's error is mostly that of NH₃ and two alkanes, which it binds too weakly or not at all. In rev-vdW-DF2, 7 differences between them of over 0.2 eV (0.61 on average) were 25% off, and 100% had the right sign. So rev-vdW-DF2 missed our pass mark (0.2 eV and 25%, with differences under 50% off and 85% right in sign). Trends between faces are barely tested. No measured case had a halogen, a precursor or a large ligand, or was on Mo or a compound.", "Against the 7 densest layers seen in vacuum on Ru and Rh, the mean absolute error was 0.10 of a layer (17% of the mean size) in rev-vdW-DF2, 0.14 (23%) in r²SCAN+rVV10, 0.10 (17%) in optB88-vdW and 0.08 (14%) in RPBE. Ours end where one more molecule binds by under 30 kT, partly at assumed temperatures, and Cl's and Br's were 56% and 31% too dense in rev-vdW-DF2, though slow sticking may limit the measured ones. Against 2 measured falls of binding with coverage on Ru, the mean absolute error was 0.18 eV (41% of the mean size) in rev-vdW-DF2, 0.15 (34%) in r²SCAN+rVV10, 0.18 (40%) in optB88-vdW and 0.07 (16%) in RPBE. So rev-vdW-DF2 met our pass mark (20% in the layers, and 0.2 eV and 50% in the falls). No measured case was of a large ligand, or on Mo or a compound.", "For 42 random fragments and faces, a search twice as long from another seed differed by 0.010 eV a copy on average over 216 counts (4% of their mean change with coverage), and 0.24 at worst, where no atom of the slab had moved by over 0.8 Å. Where one had, it was 0.037 eV a copy on average over 69 counts (11% of their mean change with coverage), and 0.23 at worst.", "In 54 random cases with no spin in the narrower cells, VASP's r²SCAN+rVV10 gave the changes in a copy's mean energy with coverage within 0.011 eV of this program's on average (2.4% of their mean size), and 0.05 eV at worst."], "search": "At each count the learned potential PET-MAD began 64 to 96 relaxations, of ordered and random arrangements and of changes to the lowest. Another learned potential also ranked the lowest, with short anneals. DFT relaxed up to 4 of each count, and a lower one may exist.", "reaction": "½ H2(g) → H*", "how_to_read": "A further copy's energy is the mean for those added since the row before. Structures have z from the clean slab's highest atom. Only the last listed copy vibrates, with everything else still, and it needn't be a typical one.", "clean_face_in_rev-vdW-DF2": {"sides_Å": [[11.53, 0.0], [-5.77, 9.99]], "repeats_of_its_smallest_cell": 9, "work_function_eV": 4.74, "highest_atoms_Å": "Si 0.06 2.19 -1.44; Si -1.87 5.52 -1.44; Si -3.79 8.85 -1.44; Si 3.90 2.19 -1.44; Si 1.98 5.52 -1.44; Si 0.06 8.85 -1.44; Si 7.75 2.19 -1.44; Si 5.82 5.52 -1.44; Si 3.90 8.85 -1.44; Ni 1.98 1.08 -0.72; Ni 0.06 4.41 -0.73; Ni -1.87 7.74 -0.72; Ni 5.82 1.08 -0.72; Ni 3.90 4.41 -0.72; Ni 1.98 7.74 -0.72; Ni 9.67 1.08 -0.72; Ni 7.75 4.41 -0.72; Ni 5.82 7.74 -0.72; Si 5.82 9.96 0.00; Si 9.67 3.30 0.00; Si 7.75 6.63 0.00; Si -1.87 9.96 0.00; Si 1.98 3.30 0.00; Si 0.06 6.63 0.00; Si 1.98 9.96 0.00; Si 5.82 3.30 0.00; Si 3.90 6.63 0.00"}, "layers": [{"copies": 1, "per_nm²": 0.9, "each_further_copy_eV": {"rev-vdW-DF2": -0.28, "r²SCAN+rVV10": -0.42, "optB88-vdW": -0.3, "RPBE": -0.22, "range": "0.20 eV, 66% of their mean size (0.14 eV without RPBE)", "signs": "agree"}, "in_rev-vdW-DF2": {"copies_by_their_bonds": {"H to 1 Si": 1}, "bonds_to_the_slab_Å": {"H–Si": "1.50"}, "mean_bader_charge_e": -0.61, "work_function_eV": 4.75, "largest_move_of_a_slab_atom_Å": 0.04, "the_last_copy's_wavenumbers_cm-1": "512 514 2023", "structure_Å": "H 7.74 -0.03 1.52"}}, {"copies": 3, "per_nm²": 2.6, "each_further_copy_eV": {"rev-vdW-DF2": -0.27, "r²SCAN+rVV10": -0.39, "optB88-vdW": -0.28, "RPBE": -0.2, "range": "0.19 eV, 67% of their mean size (0.12 eV without RPBE)", "signs": "agree"}, "mean_of_all_copies_eV": {"rev-vdW-DF2": -0.27, "r²SCAN+rVV10": -0.4, "optB88-vdW": -0.29, "RPBE": -0.2}, "in_rev-vdW-DF2": {"copies_by_their_bonds": {"H to 1 Si": 3}, "bonds_to_the_slab_Å": {"H–Si": "1.50"}, "to_the_nearest_other_copy_Å": "3.68 to 3.69", "mean_bader_charge_e": -0.6, "work_function_eV": 4.77, "largest_move_of_a_slab_atom_Å": 0.09, "the_last_copy's_wavenumbers_cm-1": "500 515 2020", "structure_Å": "H 3.81 -0.07 1.52; H 0.13 -0.07 1.52; H 7.74 6.72 1.52"}}, {"copies": 6, "per_nm²": 5.2, "each_further_copy_eV": {"rev-vdW-DF2": -0.24, "r²SCAN+rVV10": -0.35, "optB88-vdW": -0.25, "RPBE": -0.16, "range": "0.19 eV, 76% of their mean size (0.11 eV without RPBE)", "signs": "agree"}, "mean_of_all_copies_eV": {"rev-vdW-DF2": -0.26, "r²SCAN+rVV10": -0.38, "optB88-vdW": -0.27, "RPBE": -0.18}, "in_rev-vdW-DF2": {"copies_by_their_bonds": {"H to 1 Si": 6}, "bonds_to_the_slab_Å": {"H–Si": "1.50"}, "to_the_nearest_other_copy_Å": "3.59 to 3.84", "mean_bader_charge_e": -0.6, "work_function_eV": 4.86, "largest_move_of_a_slab_atom_Å": 0.16, "the_last_copy's_wavenumbers_cm-1": "483 490 2023", "structure_Å": "H 7.75 6.62 1.53; H 3.89 6.63 1.54; H -1.75 3.38 1.51; H 1.84 3.38 1.51; H 0.05 6.48 1.51; H 5.81 9.97 1.54"}}, {"copies": 9, "per_nm²": 7.8, "each_further_copy_eV": {"rev-vdW-DF2": -0.24, "r²SCAN+rVV10": -0.38, "optB88-vdW": -0.24, "RPBE": -0.15, "range": "0.23 eV, 91% of their mean size (0.14 eV without RPBE)", "signs": "agree"}, "mean_of_all_copies_eV": {"rev-vdW-DF2": -0.25, "r²SCAN+rVV10": -0.38, "optB88-vdW": -0.26, "RPBE": -0.17}, "in_rev-vdW-DF2": {"copies_by_their_bonds": {"H to 1 Si": 9}, "bonds_to_the_slab_Å": {"H–Si": "1.50"}, "to_the_nearest_other_copy_Å": "3.84", "mean_bader_charge_e": -0.6, "work_function_eV": 4.84, "largest_move_of_a_slab_atom_Å": 0.13, "the_last_copy's_wavenumbers_cm-1": "478 481 2031", "structure_Å": "H 3.89 6.63 1.51; H 3.89 -0.03 1.51; H 9.66 3.30 1.51; H 1.97 3.30 1.51; H 5.81 9.96 1.51; H 5.81 3.30 1.51; H -3.80 6.63 1.51; H 0.04 6.63 1.51; H 1.97 9.96 1.51"}}, {"copies": 12, "per_nm²": 10.4, "each_further_copy_eV": {"rev-vdW-DF2": 0.1, "r²SCAN+rVV10": 0.04, "optB88-vdW": 0.14, "RPBE": 0.22, "range": "0.18 eV, 144% of their mean size (0.10 eV without RPBE)", "signs": "agree"}, "mean_of_all_copies_eV": {"rev-vdW-DF2": -0.16, "r²SCAN+rVV10": -0.27, "optB88-vdW": -0.16, "RPBE": -0.08}, "in_rev-vdW-DF2": {"copies_by_their_bonds": {"H to 1 Si": 9, "H to 1 Ni": 2, "H to 1 Ni and 1 Si": 1}, "bonds_to_the_slab_Å": {"H–Ni": "1.52 to 1.53", "H–Si": "1.50 to 1.88"}, "to_the_nearest_other_copy_Å": "2.21 to 2.74", "mean_bader_charge_e": -0.52, "work_function_eV": 4.62, "largest_move_of_a_slab_atom_Å": 0.16, "the_last_copy_is_bonded": "H to 1 Si", "the_last_copy's_wavenumbers_cm-1": "451 630 2014", "structure_Å": "H 2.27 9.77 1.54; H 9.55 3.25 1.50; H -1.97 9.90 1.50; H 2.26 3.13 1.55; H 3.81 6.56 1.50; H -3.74 6.58 1.49; H 0.43 4.14 0.77; H 6.23 0.82 0.77; H 0.03 6.73 1.49; H 5.81 3.38 1.50; H 5.78 8.28 0.75; H 5.81 10.34 1.56"}}, {"copies": 15, "per_nm²": 13.0, "each_further_copy_eV": {"rev-vdW-DF2": 0.18, "r²SCAN+rVV10": 0.17, "optB88-vdW": 0.18, "RPBE": 0.27, "range": "0.10 eV, 50% of their mean size (0.01 eV without RPBE)", "signs": "agree"}, "mean_of_all_copies_eV": {"rev-vdW-DF2": -0.1, "r²SCAN+rVV10": -0.18, "optB88-vdW": -0.09, "RPBE": -0.01}, "in_rev-vdW-DF2": {"copies_by_their_bonds": {"H to 1 Si": 9, "H to 1 Ni and 1 Si": 6}, "bonds_to_the_slab_Å": {"H–Ni": "1.54 to 1.58", "H–Si": "1.50 to 1.86"}, "to_the_nearest_other_copy_Å": "2.19 to 2.74", "mean_bader_charge_e": -0.52, "work_function_eV": 4.55, "largest_move_of_a_slab_atom_Å": 0.38, "the_last_copy_is_bonded": "H to 1 Ni and 1 Si", "the_last_copy's_wavenumbers_cm-1": "491 758 1700", "structure_Å": "H 3.48 6.50 1.60; H 7.07 4.20 0.76; H 3.28 10.73 0.73; H 4.55 4.22 0.76; H -1.53 9.69 1.61; H 1.99 3.31 1.49; H 9.65 3.30 1.48; H 0.03 7.00 1.58; H 7.33 -0.27 1.63; H 0.07 4.98 0.74; H 5.79 2.71 1.79; H -3.69 6.68 1.52; H 2.57 0.81 0.73; H 5.83 9.99 1.49; H 5.33 7.36 0.75"}}, {"copies": 18, "per_nm²": 15.6, "mean_of_all_copies_eV": {"rev-vdW-DF2": -0.05, "r²SCAN+rVV10": -0.12, "optB88-vdW": -0.05, "RPBE": 0.05}, "in_rev-vdW-DF2": {"copies_by_their_bonds": {"H to 1 Si": 10, "H to 1 Ni and 1 Si": 8}, "bonds_to_the_slab_Å": {"H–Ni": "1.54 to 1.68", "H–Si": "1.50 to 1.89"}, "to_the_nearest_other_copy_Å": "2.18 to 2.67", "mean_bader_charge_e": -0.52, "work_function_eV": 4.55, "largest_move_of_a_slab_atom_Å": 1.33, "the_last_copy_is_bonded": "H to 1 Ni and 1 Si", "the_last_copy's_wavenumbers_cm-1": "545 888 1642", "structure_Å": "H 3.96 7.08 1.57; H 8.39 6.21 1.85; H 2.02 9.45 1.66; H 3.88 5.03 0.76; H -1.46 9.98 1.61; H 1.94 3.29 1.48; H 9.72 3.38 1.47; H -0.41 6.98 1.82; H 6.52 1.01 0.74; H 0.12 5.11 0.77; H 5.53 3.17 1.59; H -3.59 8.56 1.97; H 2.42 0.69 0.74; H -0.03 0.00 1.47; H 6.58 7.14 0.69; H 7.27 4.33 0.71; H 1.47 7.16 0.73; H 9.03 1.04 0.74"}}, {"copies": 21, "per_nm²": 18.2, "mean_of_all_copies_eV": {"rev-vdW-DF2": -0.01, "r²SCAN+rVV10": -0.07, "optB88-vdW": -0.01, "RPBE": 0.1}, "in_rev-vdW-DF2": {"copies_by_their_bonds": {"H to 1 Si": 12, "H to 1 Ni and 1 Si": 8, "H to 1 Ni": 1}, "bonds_to_the_slab_Å": {"H–Ni": "1.52 to 1.66", "H–Si": "1.50 to 1.81"}, "to_the_nearest_other_copy_Å": "2.06 to 2.50", "mean_bader_charge_e": -0.52, "work_function_eV": 4.52, "largest_move_of_a_slab_atom_Å": 1.4, "the_last_copy_is_bonded": "H to 1 Ni", "the_last_copy's_wavenumbers_cm-1": "491 520 1800", "structure_Å": "H -1.80 5.51 1.81; H 7.81 2.21 1.80; H 5.87 -1.08 1.84; H 5.70 3.25 1.49; H 3.77 -0.05 1.48; H 7.64 6.59 1.47; H -0.23 4.13 0.74; H -2.16 0.85 0.74; H 1.41 7.51 0.65; H 3.51 6.92 1.64; H 2.07 3.61 1.51; H 5.81 9.91 1.45; H 8.19 -0.48 1.91; H 0.49 6.19 1.95; H -1.45 2.91 1.92; H 8.58 4.13 0.67; H 6.67 0.79 0.66; H -1.02 7.41 0.65; H 5.39 7.40 0.72; H 4.07 5.06 0.71; H 1.81 1.57 0.73"}}, {"copies": 27, "per_nm²": 23.4, "mean_of_all_copies_eV": {"rev-vdW-DF2": 0.09, "r²SCAN+rVV10": 0.04, "optB88-vdW": 0.08, "RPBE": 0.2}, "in_rev-vdW-DF2": {"copies_by_their_bonds": {"H to 1 Si": 16, "H to 1 Ni and 1 Si": 11}, "bonds_to_the_slab_Å": {"H–Ni": "1.52 to 1.60", "H–Si": "1.48 to 1.90"}, "to_the_nearest_other_copy_Å": "2.04 to 2.35", "mean_bader_charge_e": -0.54, "work_function_eV": 4.57, "largest_move_of_a_slab_atom_Å": 1.34, "the_last_copy_is_bonded": "H to 1 Ni and 1 Si", "the_last_copy's_wavenumbers_cm-1": "533 1159 1359", "structure_Å": "H 1.96 7.85 0.74; H 0.01 4.40 0.85; H 4.01 4.27 0.75; H 5.84 5.56 1.75; H 0.13 2.25 1.75; H -1.86 5.54 1.77; H 3.92 2.15 1.69; H 0.04 8.90 1.68; H 4.05 8.92 1.75; H -1.72 3.32 1.61; H -1.65 7.60 0.73; H 2.01 1.40 0.73; H 7.95 -0.01 1.59; H 6.14 7.69 0.80; H 5.97 3.37 1.56; H -3.62 6.75 1.57; H -2.12 9.82 1.44; H 7.96 4.31 0.85; H 6.27 1.12 0.76; H -3.47 7.44 -0.74; H 7.75 2.16 1.71; H 0.41 -0.01 1.45; H 9.99 1.08 0.82; H 3.62 6.49 1.43; H 2.09 3.59 1.51; H 0.29 6.59 1.51; H 0.87 6.55 -0.77"}}], "denser_layers": "The search stopped at our limit of 24 copies a nm². The last rows may lie past any real saturation.", "whether_the_methods_agree_on_further_copies": {"margin_eV": 0.05, "on_each_member's_sign": {"agree": 5, "disagree": 0, "too_close_to_tell": 1}, "on_each_pair's_order": {"agree": 8, "disagree": 0, "too_close_to_tell": 7}}, "doubts": ["Some of these results are doubtful; see the notes after them."], "notes_on_the_results": {"doubts": ["With 18, 21, 27 in the cell, atoms of the slab move by up to 1.4 Å, which the listed structures don't show. So those energies include a lifting of atoms or a rebuilding of the face, which wasn't searched for itself. They can lie several eV a cell above the lowest, so no further copy's energy is listed between such a row and the next."]}, "run_times": ["a search for a fragment's layers with the learned potential PET-MAD (135 atoms): 2,853 s on 16 vCPUs (AMD EPYC).", "anneals by molecular dynamics, and relaxations with a learned potential, and not DFT, 9 runs (109 to 135 atoms): 87 to 122 s each on one shared H100.", "relaxations with a learned potential, and not DFT, 9 runs (109 to 135 atoms): 1 to 2 s each on one shared H100.", "rev-vdW-DF2 relaxation of a slab in our DFT code, 35 runs (108 to 135 atoms): 33 to 152 s each on 16 vCPUs (AMD EPYC).", "rev-vdW-DF2 single point on a slab in our DFT code, with a search for lower electronic states, 11 runs (108 to 135 atoms): 17 to 414 s each on 16 vCPUs (AMD EPYC).", "r²SCAN+rVV10 single point on a slab in our DFT code, with a search for lower electronic states, 10 runs (108 to 135 atoms): 141 to 306 s each on 16 vCPUs (AMD EPYC).", "optB88-vdW single point on a slab in our DFT code, with a search for lower electronic states, 10 runs (108 to 135 atoms): 29 to 75 s each on 16 vCPUs (AMD EPYC).", "RPBE single point on a slab in our DFT code, with a search for lower electronic states, 10 runs (108 to 135 atoms): 36 to 72 s each on 16 vCPUs (AMD EPYC).", "rev-vdW-DF2 force constants of an adsorbate by finite differences in our DFT code, 9 runs (109 to 135 atoms): 105 to 146 s each on 16 vCPUs (AMD EPYC)."]}